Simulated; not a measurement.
{"formula": "CsBr", "space_group": "Pm-3m", "property": "the optical frequencies, with the atoms that move in each", "method": {"name": "lattice dynamics at Γ, starting from the crystal as relaxed in vdW-DF-cx", "program": "VASP 6.6.1", "run_in": "vdW-DF-cx", "as_run": ["VASP calculated the vibrations at Γ from displacements in vdW-DF-cx, for the relaxed crystal."], "in_general": "The harmonic frequencies at the zone centre of the primitive cell are calculated in the ground state's own method and magnetic order, for a metal or an insulator. They leave out the longitudinal shift, anharmonicity and the rest of the zone, so they can't show that a crystal is stable. Against 15 or more crystals' measurements, r²SCAN's and HSE06's highest frequency was typically 2 or 3% off, more if soft. Our DFT code gives the force constants, or VASP the forces on displaced atoms, from which our own scripts take them. The scripts impose the crystal's symmetry and the acoustic sum rule, and find the modes."}, "notes": ["VASP calculated the vibrations at Γ from displacements in vdW-DF-cx, for the relaxed crystal."], "values": {"lowest_optical_vibration_at_Γ_in_cm⁻¹": 74, "highest_vibration_at_Γ_without_the_longitudinal_shift_in_cm⁻¹": 74}, "structure": {"cell": {"a": 4.253}, "sites": [["Cs", "1a", 0, 0, 0], ["Br", "1b", 0.5, 0.5, 0.5]], "relaxed_in": "vdW-DF-cx", "starting_structure": "a measured one from the Crystallography Open Database"}, "notes_on_the_results": {"notes": ["Optical vibrations at Γ in cm⁻¹: 74 (×3). Its kinetic energy is 62% Br and 38% Cs. In a polar crystal these are the transverse frequencies.", "Each element's frequency in cm⁻¹, if one of its atoms moved in every primitive cell, all in step, with the other atoms held, as a root mean square over sites and directions: Cs 46 and Br 59. The root mean square of all the frequencies at Γ, with the three acoustic ones as zero, is 53 cm⁻¹."]}, "run_times": {"this_calculation": ["VASP, vdW-DF-cx forces in one displaced cell for Γ phonons, 2 runs (2 atoms, 108 k-points): 29 to 89 s each on 16 vCPUs (AMD EPYC)."]}}